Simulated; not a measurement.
{"formula": "Rb2ZrF6", "space_group": "P-3m1", "property": "the optical frequencies, with the atoms that move in each", "method": {"name": "lattice dynamics at Γ, starting from the crystal as relaxed in vdW-DF-cx", "program": "VASP 6.6.1", "run_in": "vdW-DF-cx", "as_run": ["VASP calculated the vibrations at Γ from displacements in vdW-DF-cx, for the relaxed crystal."], "in_general": "The harmonic frequencies at the zone centre of the primitive cell are calculated in the ground state's own method and magnetic order, for a metal or an insulator. They leave out the longitudinal shift, anharmonicity and the rest of the zone, so they can't show that a crystal is stable. Against 15 or more crystals' measurements, r²SCAN's and HSE06's highest frequency was typically 2 or 3% off, more if soft. Our DFT code gives the force constants, or VASP the forces on displaced atoms, from which our own scripts take them. The scripts impose the crystal's symmetry and the acoustic sum rule, and find the modes."}, "notes": ["VASP calculated the vibrations at Γ from displacements in vdW-DF-cx, for the relaxed crystal."], "structure": {"cell": {"a": 6.158, "c": 4.834}, "sites": [["Rb", "2d", "1/3", "2/3", 0.3019], ["Zr", "1a", 0, 0, 0], ["F", "6i", 0.1584, 0.8416, 0.7711]], "relaxed_in": "vdW-DF-cx", "starting_structure": "a measured one from the Crystallography Open Database"}, "values": {"lowest_optical_vibration_at_Γ_in_cm⁻¹": 35, "highest_vibration_at_Γ_without_the_longitudinal_shift_in_cm⁻¹": 564}, "notes_on_the_results": {"notes": ["Optical vibrations at Γ in cm⁻¹, each with the element that has the largest share of its kinetic energy: 35 (100% F), 66 (100% Rb), 72 (×2, 86% F), 75 (54% Rb), 78 (×2, 86% Rb), 81 (×2, 53% Rb), 142 (×2, 100% F), 146 (100% F), 166 (66% F), 212 (×2, 66% F), 227 (×2, 100% F), 245 (100% F), 453 (×2, 100% F), 481 (76% F), 489 (×2, 70% F), 564 (100% F). In a polar crystal these are the transverse frequencies.", "Each element's frequency in cm⁻¹, if one of its atoms moved in every primitive cell, all in step, with the other atoms held, as a root mean square over sites and directions: Rb 69, Zr 284 and F 294. The root mean square of all the frequencies at Γ, with the three acoustic ones as zero, is 260 cm⁻¹."]}, "run_times": {"this_calculation": ["VASP, vdW-DF-cx forces in one displaced cell for Γ phonons, 8 runs (9 atoms, 80 k-points): 64 s to 2.3 min each on 16 vCPUs, summing to 15 min."]}}